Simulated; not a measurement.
{"formula": "In3AlAs4", "space_group": "P-43m", "property": "a dopant's or impurity's charge states, levels and formation energy", "of": {"defect": "Sc on Al's site"}, "series": ["Guests on Al's site in In3AlAs4 (P-43m)", "Sc on Al's site in different crystals"], "results": {"r²SCAN+rVV10": {"method": {"name": "r²SCAN+rVV10 supercell at one k-point, searched from several starting structures in PBEsol, corrected for its size, and set against HSE06's band edges, with the energies of the states that are stable or nearly so from a larger supercell of 96 atoms at four k-points", "program": "VASP 6.6.1 for the supercells and the alignment of the band edges, and our DFT code for the host's permittivities, gap in HSE06 and competing phases, with our own scripts for the search, the relaxations and the size correction", "known_error": "As it's run here, against 16 measured levels of s and p elements on a site (12 in Si or Ge), this method was 0.09 eV off on average, or 7% of the gap (34% at worst), where guessing mid-gap is 31% off. That passed our mark. It gave no value for 2 more. The tests of the method as it's run here weren't blind: the calculation, and our rules for which values count, were refined after results on those cases had been seen, though nothing was fitted to them. Formation energies were checked only for 8 interstitial 3d metals in Si, and were 0.43 eV (16%) from measured ones on average, and mostly too low.", "formation_energies": "They are VASP's, all lowered by 0.02 eV, which is our DFT code's difference from it on single points at a charge of 0, each with its own elements. That is because VASP's PAW files here are lighter."}, "values": {"host_band_gap_in_HSE06_eV": 1.04, "stable_charges": [0], "transition_levels": [], "formation_energy_with_fermi_level_at_valence_band_top_eV": {"0": 1.23}, "formation_energy_with_fermi_level_in_mid_gap_eV": 1.23, "growth_for_these_energies": {"favours_the_defect": "most", "chemical_potentials_from_elements_at_0_K_eV": {"Sc": -2.51, "Al": -0.49}, "in_equilibrium_with": ["the phases into which the crystal would decompose, in its place", "solid AlAs from the Materials Project", "solid ScAs from the Materials Project"]}}, "bader_charges": {"method": "Bader's partition of r²SCAN+rVV10's density in our DFT code, on VASP's structures and spins, in units of e. They are usually much smaller than formal charges.", "by_the_cell's_charge": {"0": {"guest": 1.69, "atom_that_it_replaces": 2.08, "nearest_neighbours": [{"element": "As", "count": 4, "mean_charge": -1.07, "in_the_perfect_crystal": -1.15}]}}}, "second_code": {"method": "Our DFT code repeated the stable states in r²SCAN+rVV10 as single points on VASP's structures and spins, with its own PAW files and its own energies of the elements. It then searched each for a lower electronic state, with the spin free and the atoms held. The structures, the band edges, any change in a larger supercell and any hydrogen-like estimate are taken from the first calculation, so those aren't checked.", "formation_energy_from_the_elements_in_mid_gap": {"VASP_eV": -0.76, "dft_eV": -0.79, "difference_as_percent": -3.0}, "search_by_charge": {"0": "It found no state more than 0.05 eV lower."}}}, "HSE06": {"method": {"name": "HSE06 supercell at one k-point, with the atoms relaxed from where r²SCAN+rVV10 left them after a search in PBEsol, and corrected for its size, with r²SCAN+rVV10's changes of energy in a larger supercell of 96 atoms at four k-points", "program": "Our DFT code, after the semilocal runs in VASP 6.6.1, with our own scripts for the search, the relaxations and the size correction", "known_error": "As it's run here, against 18 measured levels of s and p elements on a site (13 in Si or Ge), this method was 0.08 eV off on average, or 9% of the gap (36% at worst), and mostly too high, where guessing mid-gap is 32% off. That passed our mark. The tests of the method as it's run here weren't blind: the calculation, and our rules for which values count, were refined after results on those cases had been seen, though nothing was fitted to them."}, "values": {"host_band_gap_eV": 1.04, "stable_charges": [0], "transition_levels": []}}, "DD-RSH-CAM": {"method": {"name": "DD-RSH-CAM supercell at one k-point, with the atoms relaxed from where r²SCAN+rVV10 left them after a search in PBEsol, and corrected for its size, with r²SCAN+rVV10's changes of energy in a larger supercell of 96 atoms at four k-points", "program": "Our DFT code, after the semilocal runs in VASP 6.6.1, with our own scripts for the search, the relaxations and the size correction", "known_error": "As it's run here, against 16 measured levels of s and p elements on a site (13 in Si or Ge), this method was 0.10 eV off on average, or 10% of the gap (42% at worst), and mostly too high, where guessing mid-gap is 31% off. That passed our mark. It gave no value for 2 more. The tests of the method as it's run here weren't blind: the calculation, and our rules for which values count, were refined after results on those cases had been seen, though nothing was fitted to them."}, "values": {"host_band_gap_eV": 1.15, "stable_charges": [0], "transition_levels": []}}}, "agreement": "The functionals r²SCAN+rVV10, HSE06 and DD-RSH-CAM agree that this defect stays neutral, with no donor or acceptor level. These results aren't independent: the hybrids start from r²SCAN+rVV10's structures and spins, or from each other's, and try no other charge, and r²SCAN+rVV10 takes HSE06's band edges.", "formation_energy_from_the_elements_in_mid_gap": {"about": "The guest comes from its element at 0 K, and any atom that it replaces returns to its own, so no compound limits their chemical potentials. The Fermi level is in the middle of HSE06's gap, and each method has its own lowest charge there. The elements have r²SCAN's structures and magnetic orders in each method, but for weak moments and moves worth under 0.05 eV, and any change that r²SCAN found in a larger supercell is added in each. Unless it's noted otherwise, the r²SCAN and rev-vdW-DF2 values are VASP's, shifted by our DFT code's difference from it on single points in r²SCAN. The HSE06 value comes from the same code and supercells as its levels, with no dispersion forces. The rev-vdW-DF2 value comes from single points in VASP on r²SCAN's structures and spins, at each charge within 0.5 eV of the lowest in r²SCAN. HSE06's and rev-vdW-DF2's formation energies haven't been checked against measurements. HSE06's value rests on elemental Sc, and a hybrid is poorly suited to a metal with partly filled d bands.", "r²SCAN+rVV10": {"program": "VASP, shifted towards our DFT code", "charge": 0, "energy_eV": -0.79}, "HSE06": {"program": "our DFT code", "charge": 0, "energy_eV": -0.73, "by_charge_with_fermi_level_at_valence_band_top_eV": {"0": -0.73}}, "rev-vdW-DF2": {"program": "VASP, shifted towards our DFT code", "charge": 0, "energy_eV": -0.47}, "agreement": {"on_the_sign": "they agree", "spread_eV": 0.32, "spread_as_percent_of_the_mean_size": 48}}, "explaining_quantities": {"about": "These are for the first supercell, and the charges that came out stable, except those whose energy is only an estimate. Each functional relaxes from the last one's structure, and stops once it's predicted to gain under 8 meV more (16 in r²SCAN, after its first step), so distances may be a few hundredths of an Å off its own minimum, or still the last one's. One k-point can split bonds that should be equal, by as much as 6% for a soft centre in a narrow gap, and so a splitting of that size doesn't show a real distortion. A guest's move off its site may be false too. Orbitals are Kohn–Sham ones at the supercell's one k-point, which misses the band edges, and count from that functional's own valence-band top with no correction for the cell's charge, so they aren't transition levels. The nearest atoms needn't all be bonded.", "host_band_edges_on_r²SCAN+rVV10's_structure_with_the_mean_potentials_aligned": {"r²SCAN+rVV10": {"valence_band_top_eV": 0.0, "conduction_band_bottom_eV": 0.74}, "HSE06": {"valence_band_top_eV": -0.17, "conduction_band_bottom_eV": 0.87}}, "host_static_permittivity_in_r²SCAN_principal_values": [13.6, 13.6, 13.6], "r²SCAN+rVV10": {"moments_and_shares": "within VASP's atomic spheres", "nearest_atoms_of_the_replaced_atom_Å": {"As": [2.48, 2.48, 2.48, 2.48]}, "by_charge": {"0": {"no_atom_moved_in_this_functional": true, "nearest_atoms_Å": {"As": [2.61, 2.61, 2.61, 2.61]}, "guest_off_its_site_Å": 0.01, "largest_move_of_a_host_atom_Å": 0.14, "the_cell's_moment_μB": 0, "highest_filled_orbital": {"eV": -0.49, "percent_on_the_guest": 3}, "lowest_empty_orbital": {"eV": 1.88, "percent_on_the_guest": 62}}}}, "HSE06": {"moments_and_shares": "Hirshfeld's and Voronoi's, in our DFT code", "nearest_atoms_of_the_replaced_atom_Å": {"As": [2.48, 2.48, 2.48, 2.48]}, "by_charge": {"0": {"nearest_atoms_Å": {"As": [2.63, 2.63, 2.63, 2.63]}, "guest_off_its_site_Å": 0.01, "largest_move_of_a_host_atom_Å": 0.16, "the_cell's_moment_μB": 0, "highest_filled_orbital": {"eV": -0.54, "percent_on_the_guest": 2}, "lowest_empty_orbital": {"eV": 2.33, "percent_on_the_guest": 25}}}}, "DD-RSH-CAM": {"moments_and_shares": "Hirshfeld's and Voronoi's, in our DFT code", "nearest_atoms_of_the_replaced_atom_Å": {"As": [2.48, 2.48, 2.48, 2.48]}, "by_charge": {"0": {"nearest_atoms_Å": {"As": [2.62, 2.62, 2.62, 2.62]}, "guest_off_its_site_Å": 0.01, "largest_move_of_a_host_atom_Å": 0.15, "the_cell's_moment_μB": 0, "highest_filled_orbital": {"eV": -0.53, "percent_on_the_guest": 2}, "lowest_empty_orbital": {"eV": 2.4, "percent_on_the_guest": 15}}}}}, "structure": {"host": {"relaxed_in": "r²SCAN+rVV10", "relaxed_by": "our DFT code", "cell": {"a": 5.973}, "sites": [["In", "3c", 0, 0.5, 0.5], ["Al", "1a", 0, 0, 0], ["As", "4e", 0.2392, 0.2392, 0.2392]], "starting_structure": "an ordered model of a disordered alloy, made by putting other elements into a structure from the Materials Project or the Crystallography Open Database and relaxing it with the learned potential PET-OMat"}, "defect_in_r²SCAN+rVV10": {"supercell_vectors_Å": [[-5.973, -5.973, 5.973], [-5.973, 5.973, 5.973], [-5.973, 0.0, -11.945]], "the_16_nearest_atoms_from_the_guest_by_charge_Å": {"0": [["As", -1.49, -1.53, 1.49], ["As", 1.49, -1.52, -1.51], ["As", -1.5, 1.49, -1.53], ["As", 1.51, 1.5, 1.51], ["In", -3.01, -0.03, 2.99], ["In", -3.01, 3.0, -0.02], ["In", 0.01, 3.01, 3.01], ["In", 3.03, 3.0, 0.0], ["In", 3.02, 0.0, 3.01], ["In", 3.02, -0.03, -3.02], ["In", -3.02, 0.0, -3.03], ["In", -0.01, 3.01, -3.04], ["In", -0.01, -3.04, 3.01], ["In", 3.02, -3.04, -0.02], ["In", -3.02, -3.04, 0.0], ["In", 0.01, -3.04, -3.03]]}}}, "notes": {"on all the methods": ["Charges from +2 to −4 were calculated, in a supercell of 48 atoms whose images lie 10.3 Å apart. There, at one mean-value k-point, away from Γ, VASP relaxed 35 defect structures with PBEsol, and then, with r²SCAN+rVV10, the best at each charge that the defect held. A relaxation stops, often at its first step in the second functional, once it is predicted to gain under 4 meV more in the first or 8 meV in the second (16 after its first step), and that gain is counted. One that runs out of steps may have up to 50 meV left. The size correction (after Kumagai and Oba) uses a static permittivity of 13.6. Of the structures in PBEsol, 4 began from random distortions, at a charge of 0. Where PBEsol left other forms near the best there, the lowest few were relaxed in r²SCAN+rVV10 too. Last, two in PBEsol began from the best structure of a nearby charge. That stage found no clearly lower state that is counted.", "An electron that might trap itself beside it wasn't sought.", "Only the nearest neighbours are listed, so longer bonds may be left out.", "Every value leaves out spin–orbit coupling, which in r²SCAN+rVV10 narrows the host's gap by 0.10 eV (14%).", "The host was relaxed with its symmetry kept. On a coarser k-mesh that both codes took, VASP's gap with the supercell's PAW files differs from our DFT code's in HSE06 by −0.013 eV (−1.3%), and in DD-RSH-CAM by −0.074 eV (−6.4%). The conduction-band bottom is set by our DFT code's gap, so depths below it from VASP's cells would change by as much against VASP's own.", "DD-RSH-CAM's share of exact exchange comes from the electronic permittivity in r²SCAN, and wasn't made self-consistent. Fitted to the screening in the random-phase approximation on r²SCAN's bands, its inverse range is 1.17 Å⁻¹.", "The search can still miss a lower structure. In 91 settled defects of a random sample, twelve further random starting structures at each charge that they held lowered the least energy at some Fermi level by over 0.1 eV in 11, in r²SCAN's first supercell. The median of those falls was 0.4 eV (17% of the gap), and the largest 1.9 eV. Counting unstable charges too, 27 of 424 states fell by over 0.1 eV. This record's values include no such further random structures.", "To scale any error here, 0.1 eV is 9.6% of this crystal's gap in HSE06. The tests and other runs of ours that the methods' notes cite mostly used earlier builds of the programs."], "on r²SCAN+rVV10": ["Aligned by the mean electrostatic potential, HSE06's valence-band top lies 0.17 eV below r²SCAN+rVV10's, and its conduction-band bottom 0.13 eV above r²SCAN+rVV10's, whose gap is 0.74 eV with the supercell's settings. Unless it is said below, a deep level stays put while those edges move, so its depth changes by that edge's shift.", "With r²SCAN+rVV10, VASP also relaxed the states that are stable or nearly so in a larger supercell, of 96 atoms whose images lie 14.6 Å apart, and corrected them likewise. That changed their energies by −0.05 eV at 0. In that cell they and the perfect crystal were last relaxed with four k-points in place of one, which by itself changed their energies by up to 0.04 eV. The results include those changes, while the structures are the first cell's. Any other charge takes the change of the nearest one that was repeated. Counting from the valence-band top, the first cell alone gave no level in the gap.", "The defect is neutral at every Fermi level, with no level in the gap.", "At a charge of 0, it has 4 As at 2.61 Å, where Al had 4 As at 2.47 Å.", "These energies put the crystal 8 meV per atom above its competing phases of other formulas, which is within the functional's error, so it is taken as level with them, which narrows the chemical potentials' range or fixes them.", "Where Sc has a partly filled d or f shell, its levels are less sure, since r²SCAN misplaces such a shell.", "With the Fermi level at the valence-band top, the formation energy is 3.14 eV at a charge of +2, 3.36 eV at −1, 6.03 eV at −2, 8.23 eV at −3 and 10.96 eV at −4. By these runs those charges are never stable, and in a larger cell the defect may not keep them.", "The chemical potentials rest on energies at 0 K in r²SCAN+rVV10, by our DFT code, of the elements, the host and any competing phases, each relaxed within its symmetry and searched for lower magnetic states in small cells. Those phases were picked from lists of known and predicted crystals by earlier calculations and learned potentials' estimates, so one may have been missed. Unmeasured cells that seem to be only the host with a little of the guest weren't counted.", "The formation energy depends only on the difference between the two chemical potentials, and other pairs may give the same."], "on HSE06": ["Our DFT code then relaxed the perfect cell and six of the defect's structures in HSE06, on the same lattice but without dispersion forces. The perfect cell's atoms hardly moved. The valence-band top and the gap of 1.04 eV are HSE06's by our DFT code for the crystal's own cell, whose atoms were relaxed likewise, but on a k-mesh and with its symmetry kept. That hardly changed the gap.", "At each structure's end our DFT code searched for a lower electronic state, with the net spin free. The atoms were held in that search, so it can miss a state that is lower only once they have moved. For the states that count it found none more than 0.03 eV lower.", "With r²SCAN+rVV10, VASP also relaxed the states that are stable or nearly so in a larger supercell, of 96 atoms whose images lie 14.6 Å apart, and corrected them likewise. That changed their energies by −0.05 eV at 0. In that cell they and the perfect crystal were last relaxed with four k-points in place of one, which by itself changed their energies by up to 0.04 eV. HSE06 wasn't run in that cell, and its energies at those charges are given the same changes. Any other charge takes the change of the nearest one that was repeated.", "The defect is neutral at every Fermi level, with no level found in the gap. No positive state was found to be stable in the gap. No negative state was found to be stable in the gap.", "Counting from the valence-band top, the study from r²SCAN+rVV10's energies, in the same gap, has no level in the gap.", "At a charge of 0, it has 4 As at 2.63 Å, where Al had 4 As at 2.47 Å.", "In HSE06 some of the charge is in a band at a charge of −4, so that state is left out.", "The defect's own relaxation in HSE06 gained 0.05 eV at +2, 0.01 eV at 0, 0.02 eV at −1, 0.01 eV at −2 and 0.02 eV at −3.", "Where Sc has a partly filled d or f shell, its levels are less sure, since its starting structures and spins come from semilocal functionals, and a hybrid too can misplace such a shell."], "on DD-RSH-CAM": ["Our DFT code then relaxed the perfect cell and six of the defect's structures in DD-RSH-CAM, on the same lattice but without dispersion forces. The perfect cell's atoms hardly moved. The valence-band top and the gap of 1.15 eV are DD-RSH-CAM's by our DFT code for the crystal's own cell, whose atoms were relaxed likewise, but on a k-mesh and with its symmetry kept. That hardly changed the gap. DD-RSH-CAM's share of exact exchange falls from 100% at short range to 9% at long range, which is the inverse of the crystal's electronic permittivity, and is half way between at 0.4 Å.", "At each structure's end our DFT code searched for a lower electronic state, with the net spin free. The atoms were held in that search, so it can miss a state that is lower only once they have moved. For the states that count it found none more than 0.03 eV lower.", "With r²SCAN+rVV10, VASP also relaxed the states that are stable or nearly so in a larger supercell, of 96 atoms whose images lie 14.6 Å apart, and corrected them likewise. That changed their energies by −0.05 eV at 0. In that cell they and the perfect crystal were last relaxed with four k-points in place of one, which by itself changed their energies by up to 0.04 eV. DD-RSH-CAM wasn't run in that cell, and its energies at those charges are given the same changes. Any other charge takes the change of the nearest one that was repeated.", "The defect is neutral at every Fermi level, with no level found in the gap. No positive state was found to be stable in the gap. No negative state was found to be stable in the gap.", "Counting from the valence-band top, the study from r²SCAN+rVV10's energies, in HSE06's gap of 1.0 eV, has no level in the gap.", "At a charge of 0, it has 4 As at 2.62 Å, where Al had 4 As at 2.47 Å.", "The defect's own relaxation in DD-RSH-CAM gained 0.02 eV at +2, 0.01 eV at 0, 0.00 eV at −1, 0.01 eV at −2, 0.01 eV at −3 and 0.01 eV at −4.", "Where Sc has a partly filled d or f shell, its levels are less sure, since its starting structures and spins come from semilocal functionals, and a hybrid too can misplace such a shell."]}, "run_times": ["HSE06 single point, with a search for lower states, in our DFT code (48 atoms): 138 s on 8 vCPUs (AMD EPYC).", "HSE06 relaxation, with a search for lower states, in our DFT code, 7 runs (48 atoms): 60 to 1,616 s each on 8 vCPUs (AMD EPYC, Intel Xeon).", "HSE06 band edges of the host in our DFT code (8 atoms): 7 s on 16 vCPUs (AMD EPYC).", "HSE06 relaxation of the host's own cell in our DFT code (8 atoms): 22 s on 8 vCPUs (Intel Xeon).", "HSE06 band edges of the host in our DFT code (8 atoms): 18 s on 8 vCPUs (AMD EPYC).", "DD-RSH-CAM single point, with a search for lower states, in our DFT code (48 atoms): 179 s on 8 vCPUs (AMD EPYC).", "DD-RSH-CAM relaxation, with a search for lower states, in our DFT code, 7 runs (48 atoms): 82 to 955 s each on 8 vCPUs (AMD EPYC, Intel Xeon).", "DD-RSH-CAM band edges of the host in our DFT code (8 atoms): 8 s on 16 vCPUs (AMD EPYC).", "DD-RSH-CAM relaxation of the host's own cell in our DFT code (8 atoms): 57 s on 8 vCPUs (Intel Xeon).", "DD-RSH-CAM band edges of the host in our DFT code (8 atoms): 63 s on 8 vCPUs (Intel Xeon).", "HSE06 single point of a reference in our DFT code, 2 runs (1 to 2 atoms): 11 to 18 s each on 8 vCPUs (AMD EPYC).", "r²SCAN+rVV10 single point, with a search for lower states, in our DFT code, 2 runs (48 atoms): 31 to 58 s each on 8 vCPUs (AMD EPYC).", "r²SCAN+rVV10 single point of a reference in our DFT code, 2 runs (1 to 2 atoms): 4 to 8 s each on 8 vCPUs (AMD EPYC)."]}